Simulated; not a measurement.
{"formula": "Ag2GaAlS4", "space_group": "I-4", "property": "self-trapping of a carrier as a small polaron", "of": {"carrier": "electron"}, "method": {"name": "r²SCAN supercell at one k-point, searched from several distortions in PBEsol, with the carrier's self-interaction avoided by taking its energy from an orbital of the distorted, neutral cell and its forces from a run with a twentieth of it, and corrected for the cell's size", "program": "VASP 6.6.1, with our DFT code for the permittivities, and pydefect 0.10.1 for the correction", "known_error": "In 34 cases in oxides and halides, of which only three were free holes, it agreed with measurement on whether a carrier traps itself."}, "notes": ["A starting distortion around a single atom was calculated for Ga and Ag, and for no other element.", "Only a few of the crystal's bonds and sites were distorted, so a trap elsewhere isn't ruled out.", "The remaining notes are on the crystal's structure and ground state.", "r²SCAN puts Cu's and Ag's filled d levels too high, so such a compound's gap is typically 0.6 to 1.1 eV too narrow, and can close."], "structure": {"cell": {"a": 5.745, "c": 10.36}, "sites": [["Ag", "2a", 0, 0, 0], ["Ag", "2c", 0, 0.5, 0.25], ["Ga", "2b", 0, 0, 0.5], ["Al", "2d", 0, 0.5, 0.75], ["S", "8g", 0.2078, 0.2514, 0.6262]], "relaxed_in": "r²SCAN", "starting_structure": "a calculated one from the Open Quantum Materials Database"}, "values": {"trapping_energy_eV": 0.0}, "ground_state": {"method": "r²SCAN", "program": "our DFT code", "energy_above_hull_meV_per_atom": 1, "magnetic_order": "none"}, "notes_on_the_results": {"notes": ["The supercell has 48 atoms, and its images lie 10.5 Å apart. In that cell, at one mean-value k-point, away from Γ, VASP relaxed three starting distortions with PBEsol, in which none bound the electron, and then the likeliest that hadn't stayed localised with r²SCAN. In r²SCAN, at that k-point, the undistorted cell's lowest empty orbital is 52% on S, 21% on Ga, 21% on Ag and 5% on Al, counting only what lies within spheres about the atoms, which would miss much of it if it is s-like.", "No self-trapped electron was found. Held on a single Ga (one with 4 S neighbours), it costs 0.8 eV more than a free one in PBEsol. From the likeliest other starting structure it spread too far to count as localised in both functionals, even when the forces that it exerts on the atoms were artificially increased. So the trapping energy is given as 0. A large polaron, wider than the cell, isn't ruled out."]}, "run_times": {"this_property": ["Our DFT code, r²SCAN single point (8 atoms, 4×4×4 k-mesh): 5 s on 4 vCPUs (Intel Xeon 6975P-C).", "Our DFT code, r²SCAN DFPT Γ-point phonons, permittivity and Born charges with their ground state (8 atoms, 5×5×5 k-mesh, further k-points of its own for the field's response): 37 s on 16 vCPUs (AMD EPYC).", "pydefect, finite-size charge corrections: 2 s on 4 vCPUs (Intel Xeon)."]}}